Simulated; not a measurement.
{"formula": "Ba2P7Br", "space_group": "P2_1/m", "property": "surface energy and band edges", "of": {"face": "(0 1 0)", "termination": "half a plane of P, with P at 0.51 Å, Ba2P3Br at 1.68 Å, P at 2.85 Å, 2 P at 3.39 Å and P at 3.94 Å beneath it as cut"}, "method": {"name": "r²SCAN+rVV10 on a slab, with HSE06 for the band edges that are marked so", "program": "dft", "known_error": "In our tests on ten faces, ionisation energies were on average 0.4 eV off in HSE06 and 0.8 in r²SCAN, and up to 1.1 and 1.7 too low (MgO), and seven faces' affinities 0.3 and 0.4 eV off on average, and up to 0.9 and 1.2; the surface energy is untested."}, "notes": ["The cut leaves half of one plane on each side, and a face that ends in a whole plane can have very different values.", "The cut breaks 10.7 Ba–P (3.31 to 3.53 Å) and 2.7 Ba–Br (3.55 Å) bonds per nm², for the two new faces together.", "The slab is bare and stoichiometric. A learned potential (PET-OMat) chose its cut and starting positions, from which r²SCAN+rVV10 relaxed it, with its middle held. A reconstruction may have been missed.", "The remaining notes are on the crystal's structure and ground state.", "The gap in r²SCAN+rVV10 is typically 20 to 30% too narrow, by our tests."], "structure": {"cell": {"a": 6.323, "b": 6.851, "c": 11.892, "beta": 95.88}, "sites": [["Ba", "2e", 0.0666, 0.25, 0.352], ["Ba", "2e", 0.2869, 0.25, 0.9543], ["P", "2e", 0.4921, 0.25, 0.551], ["P", "2e", 0.8313, 0.25, 0.5929], ["P", "2e", 0.8328, 0.25, 0.7767], ["P", "4f", 0.3588, 0.079, 0.687], ["P", "4f", 0.3735, 0.5045, 0.1961], ["Br", "2e", 0.8459, 0.25, 0.0853]], "relaxed_in": "r²SCAN+rVV10", "starting_structure": "a calculated one from the Materials Project", "slab": {"atoms": 60, "thickness_A": 20.6, "surface_cell": {"a": 6.32, "b": 11.89, "gamma": 84.1}}}, "values": {"surface_energy_J_per_m2": 0.45, "ionisation_energy_eV": 4.91, "electron_affinity_eV": 3.2, "ionisation_energy_hse06_eV": 5.16, "electron_affinity_hse06_eV": 2.98, "gap_at_face_eV": 1.71, "tensile_surface_stress_averaged_over_directions_N_per_m": 0.1, "outer_atoms_move_out_from_slab_middle_A": {"P": 0.11}}, "ground_state": {"method": "r²SCAN+rVV10", "program": "dft", "energy_above_hull_meV_per_atom": 0, "magnetic_order": "none"}, "run_times": {"this_property": ["The learned potential PET-OMat, first guess at the structure, which DFT may not use (20 atoms): 11 s on 4 vCPUs (AMD EPYC).", "The learned potential PET-OMat, screening and relaxations of candidate slabs, 3 runs (at most 128 atoms): from 69 s (1 face) to 5.1 min (14 faces) on 16 vCPUs, summing to 7.6 min.", "r²SCAN+rVV10 relaxation in a fixed cell, 8 runs (cell with vacuum): from 12 s (20 atoms, 9 k-points, 5 steps) to 42 s (60 atoms, 6 k-points, 7 steps) on 16 vCPUs (AMD EPYC), summing to 3.2 min.", "r²SCAN+rVV10 single point, 4 runs (20 atoms): from 12 s (4 k-points, cell with vacuum) to 21 s (12 k-points, cell with vacuum) on 4 vCPUs (AMD EPYC), summing to 64 s.", "r²SCAN+rVV10 single point, 11 runs: from 5 s (20 atoms, 36 k-points) to 24 s (60 atoms, 8 k-points, cell with vacuum) on 16 vCPUs (AMD EPYC), summing to 2.9 min.", "r²SCAN+rVV10 single point with band energies, 4 runs (cell with vacuum): from 41 s (40 atoms, 12 k-points, bands at 16 k-points) to 51 s (60 atoms, 8 k-points, bands at 17 k-points) on 16 vCPUs, summing to 3.2 min.", "r²SCAN+rVV10 single point with band energies, 2 runs (20 atoms, bands at 1 k-point): 12 s (18 k-points) and 13 s (24 k-points) on 4 vCPUs (AMD EPYC).", "HSE06 single point with band energies (20 atoms, 24 k-points, bands at 3 k-points): 19 s on 32 vCPUs (Intel Xeon).", "HSE06 single point, 4 runs (4 k-points, cell with vacuum): from 13 s (20 atoms) to 57 s (40 atoms) on 16 vCPUs (AMD EPYC), summing to 2.7 min.", "Together these used 5.5 vCPU-hours.", "These runs were for 4 cuts of its faces together."]}}